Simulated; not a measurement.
{"subject": "SnO₂ with W on 3.12% of the Sn sites (8.6×10²⁰ cm⁻³)", "series": ["Dopants on 3.12% of the Sn sites of SnO₂ (8.6×10²⁰ cm⁻³)", "W on Sn in SnO₂"], "host": {"name": "SnO₂", "space_group": "P4_2/mnm", "conventional_vectors_ang": {"a": [4.759, 0.0, 0.0], "b": [0.0, 4.759, 0.0], "c": [0.0, 0.0, 3.201]}, "about": "Its lattice was relaxed beforehand in our DFT code, with r²SCAN.", "conduction_edge_at": "Γ", "valence_edge_at": "Γ"}, "cell": {"about": "One neutral dopant in a periodic cell with the undoped lattice, so the dopants form an ordered array, all of them substitutional, with no pairs, clusters or compensating defects. It doesn't show whether so much can be dissolved, or how much of it would be active in a real sample. In particular, one neutral dopant can't form a negative DX centre by taking another's electron.", "formula": "Sn31O64W", "nearest_dopants_apart_ang": 11.5, "vectors_ang": [[9.519, 0.0, 6.402], [0.0, 9.519, 6.402], [-9.519, 0.0, 6.402]]}, "structure": {"method": "r²SCAN in VASP 6.6.1 (our patched build), on a k-mesh of 3×3×3, through Γ, with our own optimiser. PBEsol first relaxed 6 starts with no symmetry in a cell of 72 atoms: the dopant on its site, with its neighbours moved out or in, with a bond broken in either of two ways, and shaken. r²SCAN then relaxed the lowest few there, each with the symmetry that it nearly had, and the best once more with no symmetry and a bond stretched. That search was repeated in a cell of 48 atoms, where free electrons cost more, and its best form, if new, was tried too. The lowest, and up to five others that might be lower at this concentration, were then relaxed in this cell. A form with less symmetry is taken only if it's lower by about 0.03 eV. In r²SCAN, a dopant whose valence differs from the replaced atom's began with a moment, and unless one is given lost it, or was lower without it. A hybrid's own relaxation, which wasn't run, might trap a carrier that this leaves free.", "known_error": "The search can miss a lower form for a dopant with two or more spare electrons. ", "site": "Sn site, beside 6 O", "point_group": "mmm", "keeps_the_site's_symmetry": true, "dopant's_move_ang": 0.0, "bonds_ang": ["O 1.953", "O 1.953", "O 1.994", "O 1.994", "O 1.994", "O 1.994"], "moment_bohr_magnetons": 0.99, "the_replaced_atom's_bonds_ang": ["O 2.058", "O 2.058", "O 2.067", "O 2.067", "O 2.067", "O 2.067"], "atoms_near_the_dopant_ang": ["W 0.000 0.000 0.000", "O 1.381 1.381 0.000", "O -1.381 -1.381 0.000", "O 0.895 -0.895 -1.540", "O 0.895 -0.895 1.540", "O -0.895 0.895 -1.540", "O -0.895 0.895 1.540", "Sn 0.000 0.000 3.220", "Sn 0.000 0.000 -3.220", "O 1.450 -3.300 0.000", "O 3.300 -1.450 0.000", "O -3.300 1.450 0.000", "O -1.450 3.300 0.000", "Sn 2.384 -2.384 -1.595", "Sn 2.384 -2.384 1.595", "Sn -2.384 2.384 -1.595", "Sn -2.384 2.384 1.595", "Sn 2.386 2.386 1.614", "Sn -2.386 -2.386 1.614", "Sn 2.386 2.386 -1.614", "Sn -2.386 -2.386 -1.614", "O 1.450 1.450 3.193", "O -1.450 -1.450 3.193", "O 1.450 1.450 -3.193", "O -1.450 -1.450 -3.193"]}, "lattice_strain": {"method": "r²SCAN in VASP 6.6.1 (our patched build): the doped cell's stress, less the undoped cell's and corrected for the plane waves' cutoff and the forces left on its atoms, over the host's stiffness. This is the strain that would free the cell, to first order, averaged over the dopant's orientations. It includes the free carriers' own effect. The bands below are at the undoped lattice, and the gap's further change is the undoped host's under this strain, in r²SCAN.", "known_error": "Against measured lattices, for 17 dopants in Si, Ge, diamond, GaAs, GaSb and two oxides, the median error in the strain over the dopants' density was 0.25 Å³, or 9%, with every sign right, which passed our check. In those oxides, Nb's in SrTiO₃ was 1% too large, and Sn's in In₂O₃ 37% too small. It has no layered host.", "mean_linear_strain_percent": 0.129, "by_axis_percent": {"across c": 0.046, "along c": 0.296}, "linear_strain_over_the_dopants'_density_ang3": 1.5, "gap's_further_change_eV": -0.052}, "bands": {"method": "Each method is a self-consistent run in VASP 6.6.1 (our patched build) on the structure above, with a Gaussian smearing of 0.08 eV and no spin–orbit coupling. Our own script unfolds its orbitals by projecting them on the host's Bloch states. A doped cell's band edge is where most of the weight of the host's edge state has gone, so the dopant's own states may lie in the gap beyond it. Where the dopant splits degenerate states, an edge or valley is the mean of those that fold onto one k-point of the cell. Changes are from the same cell with no dopant, and an edge's own shift is against the mean potential at the cores of the host's atoms beyond the dopant's neighbours. A share on an atom is that of the weight within all the atoms' spheres. Carriers count as free where over half of their orbital (or 35%, if that gives a whole number of them) lies on the host's few states nearest the edge, or nearly all on its nearest dozen, and the edge itself holds some. Two filled orbitals that share one such state evenly count as one. The plane waves reach 430 eV, with the PAW files O_GW, Sn_d and W_sv. The undoped host's Fermi surface for that many carriers comes from fine k-meshes of its primitive cell, in the same method, at 0 K, and gives the rigid bands' values. The unfolded band's shift and slope at one pair of k-points then give the values with the dopant, and those with the same carriers in a uniform background in its place. Those points lie away from the array's Bragg planes, on HSE06's surface for the nearest of 0.5, 1, 2 or 3 carriers in the cell. An ordered array also slows an orbital just by mixing in the host's states that it folds nearby, as a random alloy wouldn't. So the slope is divided by that which the same mixture of up to 14 of the nearest would have in the rigid bands. The Fermi level and the edges keep the array's repulsion between those states, except among nearly level ones, whose mean is taken. The optical mass is ne²/ε₀ωp², with ωp unscreened, so a measured plasma edge lies lower by about √ε∞. It has no enhancement by phonons. None of these functionals has the carriers' dynamical screening, which narrows a real doped crystal's gap, and only the hybrid has part of their exchange. The absorption edge is the lowest vertical transition that the carriers don't block, whether or not it's allowed, with no excitons or band tails. The band that holds no carriers is taken to shift as its edge does. The array folds host states near the conduction edge onto each other, and the dopant's self-consistent potential mixes them. The scattering potential is the root-mean-square matrix element between those that first become nearly level, about 1.28 eV from the edge and 0.66 Å⁻¹ apart, times the cell's volume. Where a second band is nearly level at the same wavevector, the mean includes the element with it too, which may be zero by symmetry. In the Born approximation the rate of scattering between them goes as its square. It isn't a mobility, and says nothing of scattering between other states. It's left out where the dopant mixes them strongly with further levels. Levels are from the doped cell's valence edge, and their ranges are over the k-points that were run. The dopant's own are the states with over a quarter of their weight on it, within the energies that were looked at.", "known_error": "The masses missed our check against measured plasma energies: for 10 pairs of host and dopant, HSE06's median error was 32%, and the meta-GGAs' 19 to 34%. In HSE06, Mo in In₂O₃ got no mass, and counts as a miss. P in Ge was within 1%, Sn in In₂O₃ about 10% too light, C in GaAs 45% too heavy, and Nb in SrTiO₃ 65% too light. Two labs' masses for Al in ZnO themselves differ by a factor of 1.8. The rise of the absorption edge, or of the Fermi level over the valence edge, missed our check: for 10 donors in oxides and GaN, HSE06's was always above the measured one, by a median of 0.24 eV, or 82%, and the meta-GGAs' by 0.23 to 0.29 eV. It had the right order in 39 of the 41 pairs of one lab's samples that differ by over 0.05 eV. The gap's narrowing by carriers missed our check: for Si in β-Ga₂O₃ and Zn in GaAs, HSE06 gave only about 12% of that inferred from measurements, and the meta-GGAs about 5%. Which of a dopant's carriers are bound, and its own levels, weren't checked against measurements, and one dopant in a cell can't be a mixture of charge states. Mo on 6.25% of In₂O₃'s In sites has no free electrons here in HSE06, though measured Mo-doped films have 2 to 5×10²⁰ cm⁻³. In our tests on F in ZnO and Al in Si, a cutoff of 620 eV with finer grids moved the meta-GGAs' change of gap, Fermi level and mass by at most 1%. For Al in 54 atoms of Si, a finer k-mesh moved HSE06's by 3%, 1% and under 1%. The array's shape matters. For 147 dopants in two shapes of cell, scaled to one concentration, r²SCAN's change of gap differed by a median of 0.012 eV (28% of it), and for one in ten by over 0.04 eV, or more than its own size. Between two shapes of cell, for 120 donors and acceptors in r²SCAN, the dopant's effect on the Fermi level differed by a median of 0.006 eV (2% of its depth), and for one in ten by over 0.04 eV (9%). Its effect on the mass differed by under 4% of the mass for nine in ten. ", "r²SCAN, a meta-GGA": {"k_mesh": "3×3×3, through Γ", "spin": "It was started with a moment, and the array's moments are all parallel. An edge's level is the two spins' mean.", "outcome": "Each dopant gives 1 free electron to the host's conduction band, or 8.6×10²⁰ cm⁻³.", "moment_bohr_magnetons": {"cell": 0.99, "in_the_dopant's_sphere": 0.77, "in_its_neighbours'": -0.04}, "undoped_gap_eV": 1.787, "gap_change_eV": 0.093, "conduction_edge": {"shift_eV": 0.057, "weight_kept_percent": 90, "on_the_dopant_percent": 3.3, "split_in_the_majority_spin_between": [{"shift_eV": -0.273, "weight_percent": 8}, {"shift_eV": 0.067, "weight_percent": 89}], "minority_spin_over_majority_eV": -0.02}, "valence_edge": {"shift_eV": -0.036, "weight_kept_percent": 98, "on_the_dopant_percent": 0.0, "minority_spin_over_majority_eV": -0.001}, "free_electrons": {"with_the_dopant": {"fermi_level_above_the_conduction_edge_eV": 1.059, "fermi_level_above_the_valence_edge_eV": 2.939, "absorption_edge's_rise_eV": 1.315, "optical_mass_in_electron_masses": 0.391, "unscreened_plasma_energy_eV": 1.74}, "undoped_in_a_uniform_background": {"gap_change_eV": -0.005, "fermi_level_above_the_conduction_edge_eV": 1.117, "absorption_edge's_rise_eV": 1.275, "optical_mass_in_electron_masses": 0.376, "unscreened_plasma_energy_eV": 1.78}, "undoped_with_rigid_bands": {"fermi_level_above_the_conduction_edge_eV": 1.115, "absorption_edge's_rise_eV": 1.277, "optical_mass_in_electron_masses": 0.377, "optical_mass_by_axis": {"across c": 0.404, "along c": 0.332}, "unscreened_plasma_energy_eV": 1.78, "states_at_the_fermi_level_per_eV_cm3": 1.5e+21}, "rigid_bands'_change_with_spin_orbit_coupling": {"fermi_level's_depth_eV": -0.001, "optical_mass_percent": 0}}, "band_at_the_fermi_surface": {"slope_over_the_undoped_band's": 0.96, "with_only_the_seven_nearest_put_down_to_the_array": 0.96, "with_the_array's_own_slowing": 0.95, "weight_kept_percent": 96, "on_the_dopant_percent": 0.9, "mostly_in_its_shell": "d", "on_the_replaced_atom_when_undoped_percent": 1.7}, "scattering_potential_for_electrons_eV_ang3": 41.0, "impurity_bands_in_the_gap": [{"spin": "majority", "mean_eV": 1.57, "range_eV": [1.55, 1.59], "filled_percent": 100, "on_the_dopant_percent": 70, "on_its_neighbours_percent": 8, "can_hold_electrons": 1}], "dopant's_own_levels": [{"shell": "d", "lies": "in the gap", "spin": "majority", "mean_eV": 1.57, "range_eV": [1.55, 1.58], "filled_percent": 100, "on_the_dopant_percent": 70}, {"shell": "d", "lies": "in the conduction band", "spin": "majority", "mean_eV": 3.26, "range_eV": [3.08, 3.38], "filled_percent": 0, "on_the_dopant_percent": 69}, {"shell": "d", "lies": "in the conduction band", "spin": "minority", "mean_eV": 3.57, "range_eV": [3.27, 3.89], "filled_percent": 0, "on_the_dopant_percent": 63}], "energies_looked_at_eV": [-1.2, 5.4], "notes": ["The dopant's effect on the Fermi level's depth is uncertain, as another method's note shows."]}, "TASK, a meta-GGA made for band gaps": {"k_mesh": "3×3×3, through Γ", "spin": "It was started with a moment, and the array's moments are all parallel. An edge's level is the two spins' mean.", "outcome": "States that aren't host-like lie at the Fermi level and pin it, so each dopant gives about 0.61 free electrons to the host's conduction band, or 5.3×10²⁰ cm⁻³. That is our estimate of what the band holds once it has one Fermi level with those states, whose own levels are held fixed. The run's coarse k-mesh counts 0.84. It's more sensitive still to the dopant's bonds, which are r²SCAN's in every method. ", "moment_bohr_magnetons": {"in_the_dopant's_sphere": 1.02, "in_its_neighbours'": -0.16}, "undoped_gap_eV": 2.652, "gap_change_eV": 0.077, "conduction_edge": {"shift_eV": 0.046, "weight_kept_percent": 97, "on_the_dopant_percent": 1.0, "minority_spin_over_majority_eV": 0.011}, "valence_edge": {"shift_eV": -0.031, "weight_kept_percent": 99, "on_the_dopant_percent": 0.0, "minority_spin_over_majority_eV": -0.004}, "free_electrons": {"with_the_dopant": {"fermi_level_above_the_conduction_edge_eV": 0.752, "fermi_level_above_the_valence_edge_eV": 3.482, "absorption_edge's_rise_eV": 0.949, "optical_mass_in_electron_masses": 0.364, "unscreened_plasma_energy_eV": 1.41}, "undoped_with_rigid_bands": {"fermi_level_above_the_conduction_edge_eV": 0.786, "absorption_edge's_rise_eV": 0.907, "optical_mass_in_electron_masses": 0.352, "optical_mass_by_axis": {"across c": 0.377, "along c": 0.312}, "unscreened_plasma_energy_eV": 1.43, "states_at_the_fermi_level_per_eV_cm3": 1.2e+21}}, "conduction_band_at_the_level_that_one_electron_for_each_dopant_would_reach": {"slope_over_the_undoped_band's": 0.97, "with_only_the_seven_nearest_put_down_to_the_array": 0.97, "with_the_array's_own_slowing": 0.95, "weight_kept_percent": 97, "on_the_dopant_percent": 0.7, "mostly_in_its_shell": "d", "on_the_replaced_atom_when_undoped_percent": 1.7}, "scattering_potential_for_electrons_eV_ang3": 83.0, "impurity_bands_in_the_gap": [{"spin": "majority", "mean_eV": 1.94, "range_eV": [1.93, 1.95], "filled_percent": 100, "on_the_dopant_percent": 71, "on_its_neighbours_percent": 9, "can_hold_electrons": 1}], "dopant's_own_levels": [{"shell": "d", "lies": "in the gap", "spin": "majority", "mean_eV": 1.94, "range_eV": [1.93, 1.94], "filled_percent": 100, "on_the_dopant_percent": 71}, {"shell": "d", "lies": "in the conduction band", "spin": "majority", "mean_eV": 3.49, "range_eV": [3.47, 3.51], "filled_percent": 16, "on_the_dopant_percent": 69}, {"shell": "d", "lies": "in the conduction band", "spin": "majority", "mean_eV": 3.83, "range_eV": [3.83, 3.84], "filled_percent": 0, "on_the_dopant_percent": 75}, {"shell": "d", "lies": "in the conduction band", "spin": "majority", "mean_eV": 3.83, "range_eV": [3.82, 3.84], "filled_percent": 0, "on_the_dopant_percent": 75}, {"shell": "d", "lies": "in the conduction band", "spin": "minority", "mean_eV": 4.64, "range_eV": [4.3, 4.93], "filled_percent": 0, "on_the_dopant_percent": 67}], "energies_looked_at_eV": [-1.2, 6.2], "notes": ["The dopant's effect on the Fermi level's depth is uncertain, as another method's note shows."]}, "LAK, a meta-GGA made for gaps and bonding": {"k_mesh": "3×3×3, through Γ", "spin": "It was started with a moment, and the array's moments are all parallel. An edge's level is the two spins' mean.", "outcome": "Each dopant gives 1 free electron to the host's conduction band, or 8.6×10²⁰ cm⁻³.", "moment_bohr_magnetons": {"cell": 1.04, "in_the_dopant's_sphere": 0.83, "in_its_neighbours'": -0.05}, "undoped_gap_eV": 2.192, "gap_change_eV": 0.082, "conduction_edge": {"shift_eV": 0.048, "weight_kept_percent": 96, "on_the_dopant_percent": 1.1, "minority_spin_over_majority_eV": -0.005}, "valence_edge": {"shift_eV": -0.034, "weight_kept_percent": 98, "on_the_dopant_percent": 0.0, "minority_spin_over_majority_eV": -0.001}, "free_electrons": {"with_the_dopant": {"fermi_level_above_the_conduction_edge_eV": 1.03, "fermi_level_above_the_valence_edge_eV": 3.304, "absorption_edge's_rise_eV": 1.275, "optical_mass_in_electron_masses": 0.389, "unscreened_plasma_energy_eV": 1.75}, "undoped_in_a_uniform_background": {"gap_change_eV": -0.001, "fermi_level_above_the_conduction_edge_eV": 1.076, "absorption_edge's_rise_eV": 1.238, "optical_mass_in_electron_masses": 0.381, "unscreened_plasma_energy_eV": 1.77}, "undoped_with_rigid_bands": {"fermi_level_above_the_conduction_edge_eV": 1.074, "absorption_edge's_rise_eV": 1.237, "optical_mass_in_electron_masses": 0.381, "optical_mass_by_axis": {"across c": 0.409, "along c": 0.335}, "unscreened_plasma_energy_eV": 1.77, "states_at_the_fermi_level_per_eV_cm3": 1.5e+21}}, "band_at_the_fermi_surface": {"slope_over_the_undoped_band's": 0.98, "with_only_the_seven_nearest_put_down_to_the_array": 0.98, "with_the_array's_own_slowing": 0.97, "weight_kept_percent": 96, "on_the_dopant_percent": 1.5, "mostly_in_its_shell": "d", "on_the_replaced_atom_when_undoped_percent": 1.8}, "impurity_bands_in_the_gap": [{"spin": "majority", "mean_eV": 1.51, "range_eV": [1.5, 1.52], "filled_percent": 100, "on_the_dopant_percent": 70, "on_its_neighbours_percent": 9, "can_hold_electrons": 1}], "dopant's_own_levels": [{"shell": "d", "lies": "in the gap", "spin": "majority", "mean_eV": 1.51, "range_eV": [1.5, 1.52], "filled_percent": 100, "on_the_dopant_percent": 70}, {"shell": "d", "lies": "in the conduction band", "spin": "majority", "mean_eV": 3.28, "range_eV": [3.27, 3.29], "filled_percent": 4, "on_the_dopant_percent": 70}, {"shell": "d", "lies": "in the conduction band", "spin": "majority", "mean_eV": 3.29, "range_eV": [3.28, 3.31], "filled_percent": 3, "on_the_dopant_percent": 69}, {"shell": "d", "lies": "in the conduction band", "spin": "majority", "mean_eV": 3.55, "range_eV": [3.55, 3.57], "filled_percent": 0, "on_the_dopant_percent": 75}, {"shell": "d", "lies": "in the conduction band", "spin": "minority", "mean_eV": 3.96, "range_eV": [3.77, 4.23], "filled_percent": 0, "on_the_dopant_percent": 63}], "energies_looked_at_eV": [-1.2, 5.8], "notes": ["The dopant's effect on the Fermi level's depth is uncertain. Against the uniform background it's -0.05 eV by the sampled k-points, but -0.14 eV by the two cells' own k-meshes, of a depth of 1.03 eV."]}, "no_result": {"HSE06": "It wasn't run in this cell."}}, "run_times": ["PBEsol relaxation of a doped cell in VASP, 6 runs (72 atoms): 305 to 643 s each on 16 vCPUs (AMD EPYC, Intel Xeon).", "r²SCAN relaxation of a doped cell in VASP, 10 runs (48 to 96 atoms): 775 to 4,592 s each on 32 vCPUs (AMD EPYC, Intel Xeon).", "PBEsol relaxation of a doped cell in VASP, 6 runs (48 atoms): 362 to 639 s each on 8 vCPUs (AMD EPYC).", "r²SCAN bands of the doped cell in VASP (96 atoms): 2,243 s on 32 vCPUs (Intel Xeon).", "r²SCAN bands of the undoped cell in VASP (96 atoms): 685 s on 32 vCPUs (AMD EPYC).", "r²SCAN bands of the undoped cell with carriers in a uniform background in VASP (96 atoms): 680 s on 32 vCPUs (AMD EPYC).", "TASK bands of the doped cell in VASP (96 atoms): 2,452 s on 32 vCPUs (AMD EPYC).", "TASK bands of the undoped cell in VASP (96 atoms): 937 s on 32 vCPUs (AMD EPYC).", "TASK bands of the undoped cell with carriers in a uniform background in VASP (96 atoms): 895 s on 32 vCPUs (Intel Xeon).", "LAK bands of the doped cell in VASP (96 atoms): 2,658 s on 32 vCPUs (AMD EPYC).", "LAK bands of the undoped cell in VASP (96 atoms): 694 s on 32 vCPUs (AMD EPYC).", "LAK bands of the undoped cell with carriers in a uniform background in VASP (96 atoms): 909 s on 32 vCPUs (AMD EPYC).", "r²SCAN stress of the doped cell in VASP (96 atoms): 2,598 s on 32 vCPUs (AMD EPYC).", "r²SCAN stress of the undoped cell in VASP (96 atoms): 1,261 s on 32 vCPUs (AMD EPYC)."]}